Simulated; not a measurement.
{"formula": "La5Sc4In4", "space_group": "I4/m", "property": "Bader charges", "method": {"name": "r²SCAN, with Bader's analysis of the density", "program": "our DFT code", "known_error": "In our tests on over 100 crystals, our DFT code's and VASP's mean charges of an element differed by 0.01 e in the median, and by about 0.3 e at most, in perchlorates, where our DFT code's match a calculation with all the electrons."}, "notes": ["Sites are numbered by element in the order of the structure's list, and are given only where an element's atoms differ by 0.05 e or more.", "A Bader charge is not an oxidation state: in a salt it's usually smaller, and in an alloy it also counts how the atoms share the space.", "Our own script averages the atoms' charges, and gives any maximum of the density on a bond between two like atoms of a non-metal or metalloid to those atoms.", "Electrons between the atoms, as in an electride, count as an atom's unless the density has a maximum there.", "The remaining notes are on the crystal's structure and ground state.", "r²SCAN can give a metal moments that are too large, or that the real one lacks, and can choose the wrong order."], "values": {"mean_charges_e": {"La": 1.07, "Sc": 0.96, "In": -2.23}, "charges_of_unlike_sites_e": {"La1": 0.78, "La2": 1.14}, "mean_basin_volumes_Å3": {"La": 30.3, "Sc": 18.2, "In": 43.9}, "electrons_outside_the_atoms_per_formula_unit": 0.28}, "structure": {"cell": {"a": 13.035, "c": 4.739}, "sites": [["La", "2a", 0, 0, 0], ["La", "8h", 0.2948, 0.3664, 0], ["Sc", "8h", 0.1019, 0.5751, 0], ["In", "8h", 0.0568, 0.2555, 0]], "relaxed_in": "r²SCAN", "starting_structure": "a calculated one from the Alexandria database"}, "ground_state": {"method": "r²SCAN", "program": "our DFT code", "energy_above_hull_meV_per_atom": 40, "magnetic_order": "ferromagnetic"}, "notes_on_the_results": {"notes": ["The density has maxima away from the nuclei, whose 0.28 electrons per formula unit belong to no atom."]}, "run_times": {"this_property": ["Our DFT code, r²SCAN single point with Bader charges (13 atoms, 324 k-points, spin-polarised): 5.0 min on 16 vCPUs (AMD EPYC)."]}}